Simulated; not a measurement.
{"formula": "InO", "space_group": "I4/mmm", "property": "core-level shift in X-ray photoemission", "of": {"line": "In 3d", "reference": "indium, in space group 139"}, "method": {"name": "r²SCAN without spin–orbit coupling, with a core electron taken out of one atom in a supercell of 36 atoms, and the valence electrons relaxed (ΔSCF). Our own script subtracts the reference crystal's result", "program": "VASP 6.6.1, with our DFT code and pydefect 0.10.1 for a charged supercell's images", "known_error": "In our tests on 16 lines of oxides with a gap, 11 shifts were 0.4 to 1.5 eV above the measured ones, by 1.1 on average, and the others, which were Ti's and those of the narrow-gap Bi₂O₂Se, were up to 0.8 below them."}, "notes": ["The hole leaves the supercell charged. The screening part includes a correction of +0.46 eV for its periodic images, with the electrons' permittivity of 4.5 to 6.8 that our DFT code gives in r²SCAN.", "Counted from the valence band's top, as the known error's measurements of such crystals are too, a shift tells as much of that top as of the atom's charge. Counted from the Fermi level, as most spectra are, the line would lie higher by up to that top's real distance from the conduction band. The top is r²SCAN's, whose error differs between kinds of state, so a small shift between two crystals with unlike tops may be the functional's.", "A positive shift is a higher binding energy than the reference's. The initial-state part is from the level's depth in the ground state, and the screening part is positive where the hole is screened less well than in the reference. Satellites, vibrations and surfaces are left out.", "The level's depth is from the crystal's own cell, and the screening part from two runs of the supercell with the same settings, with the hole and without. There the hole's atom is a species of its own, and the others may have softer PAW files.", "The reference was calculated at its measured structure.", "The remaining notes are on the crystal's structure and ground state.", "The gap of an oxide of Zn, Cd, In or tetravalent Sn in r²SCAN is often half the real one."], "values": {"binding_energy_from_the_valence_band_top_eV": 443.61, "binding_energy_shift_eV": -0.29, "initial_state_part_eV": -1.58, "screening_part_eV": 1.28, "counted_from": "the valence band's top", "reference_counted_from": "the Fermi level"}, "structure": {"cell": {"a": 3.914, "c": 9.507}, "sites": [["In", "4e", 0, 0, 0.1458], ["O", "4d", 0, 0.5, 0.25]], "relaxed_in": "r²SCAN", "starting_structure": "a calculated one from the Alexandria database"}, "ground_state": {"method": "r²SCAN", "program": "our DFT code", "energy_above_hull_meV_per_atom": 0, "magnetic_order": "none"}, "run_times": {"this_property": ["Our DFT code, r²SCAN DFPT permittivity and Born charges with their ground state (4 atoms, 512 k-points, further k-points of its own for the field's response): 33 s on 4 vCPUs (AMD EPYC).", "pydefect, image-charge correction: 3 s on 4 vCPUs (AMD EPYC).", "Its runs, timed or not, include those on its reference."]}}